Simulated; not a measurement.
{"formula": "CaV5O7", "space_group": "P2_1/m", "property": "effective masses", "method": {"name": "r²SCAN+U without spin–orbit coupling or phonons, as the bare bands' conductivity masses, averaged over each edge's carriers at 300 K", "program": "The DFT code and BoltzTraP2 26.3.1"}, "notes": ["A carrier's mass is the harmonic mean over directions.", "The distance to the next band is the least at one k-point, among the states within 0.1 eV of the edge.", "The moments are held in their order, which a real crystal may have lost at 300 K. Another order, even of nearly the same energy, can halve or double a heavy mass.", "Values are capped at 50 mₑ. A heavier mass is only rough, and the interpolation's noise can make it far too light.", "These masses can depend strongly on the U, and with the same U two codes differed by a quarter in one of our tests. Real carriers in such a crystal may hop as small polarons, which are left out.", "The remaining notes are on the crystal's structure and ground state.", "In our tests on oxides, the gap in r²SCAN with a U missed measured ones by 0.5 eV on average, and was about as often too wide as too narrow.", "r²SCAN+U can choose the wrong magnetic order, or give one to a crystal that really has none.", "With a U, an order of the d orbitals can distort a crystal far more than it really does."], "caution": "Some of these results are doubtful; see the notes after them.", "structure": {"cell": {"a": 3.032, "b": 17.737, "c": 5.237, "beta": 106.18}, "sites": [["Ca", "2e", 0.1971, 0.25, 0.4231], ["V", "2a", 0, 0, 0], ["V", "4f", 0.2753, 0.574, 0.5434], ["V", "4f", 0.4494, 0.1504, 0.922], ["O", "2e", 0.5359, 0.25, 0.078], ["O", "4f", 0.0897, 0.1095, 0.1769], ["O", "4f", 0.1888, 0.6724, 0.3358], ["O", "4f", 0.3654, 0.0384, 0.7354]], "relaxed_in": "r²SCAN+U (U = 1 eV on V)", "starting_structure": "a calculated one from the Materials Project"}, "values": {"electron_mass_mₑ": 3.0, "electron_masses_by_direction_mₑ": {"along [10−1]": 1.7, "along b": 2.4, "at 26° from the normal to the bc plane": "over 50"}, "electron_density_of_states_mass_mₑ": 5.1, "effective_density_of_conduction_states_at_300_K_per_cm3": 2.9e+20, "distance_to_the_next_conduction_band_of_its_spin_eV": 0.0, "hole_mass_mₑ": 13, "hole_masses_by_direction_mₑ": {"along [10−1]": 4.8, "along b": 39, "at 26° from the normal to the bc plane": "over 50"}, "hole_density_of_states_mass_mₑ": 15, "effective_density_of_valence_states_at_300_K_per_cm3": 1.5e+21, "distance_to_the_next_valence_band_of_its_spin_eV": 0.0}, "ground_state": {"method": "r²SCAN+U", "program": "dft", "energy_above_hull_meV_per_atom": 17, "magnetic_order": "antiferromagnetic"}, "notes_on_the_results": {"notes": ["Electrons: 1.71 mₑ along [10−1], 2.35 along b and 910 at 26° from the normal to the bc plane, with a harmonic mean of 2.96. Their density-of-states mass, with all bands and valleys, is 5.12 mₑ. At the edge's own wavevector, the next band of its spin lies 0.15 eV higher. Among the states within 0.1 eV of the edge, that vertical distance falls to zero.", "Holes: 4.75 mₑ along [10−1], 39.0 along b and 2500 at 26° from the normal to the bc plane, with a harmonic mean of 12.7. Their density-of-states mass, with all bands and valleys, is 15.4 mₑ. At the edge's own wavevector, the next band of its spin lies 0.05 eV lower. Among the states within 0.1 eV of the edge, that vertical distance falls to zero.", "The gap of these bands, 0.11 eV, is well under HSE06's, 1.13, but HSE06 can overstate the gaps of such compounds, so either may be the nearer.", "The real crystal may be a metal, without these band edges.", "The magnetic cell is twice as large as the crystal's primitive cell. That folds the bands, so the next band can be the same one, brought from another wavevector.", "The remaining notes are on the crystal's structure and ground state.", "The crystal's relaxation began in space group Cmc2_1 with 26 atoms in the primitive cell, and didn't keep that symmetry."], "on_the_method": {"known_error": "We have no test on magnets or on bands as narrow as its holes', whose masses depend strongly on the functional and the U, and whose real carriers often hop as small polarons."}}, "run_times": {"this_property": ["r²SCAN+U single point with band energies, 7 runs (52 atoms, 80 k-points, spin-polarised): from 46 s (bands at 2 k-points) to 6.9 min (bands at 320 k-points) on 16 vCPUs (AMD EPYC), summing to 28 min.", "BoltzTraP2, band interpolation and Boltzmann transport (52 atoms, 22 bands, 558 irreducible k-points): 19 s on 4 vCPUs (Intel Xeon).", "Together these used 7.5 vCPU-hours."]}}